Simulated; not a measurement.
{"formula": "CaMoO4", "space_group": "I4_1/a", "property": "the elastic constants, and the bulk, shear and Young's moduli", "method": {"name": "small strains, starting from the crystal as relaxed in rVV10", "program": "VASP 6.6.1", "run_in": "rVV10", "as_run": ["VASP strained the relaxed crystal, in rVV10."], "in_general": "The cell is strained slightly along each independent direction, its atoms are relaxed, and the elastic constants are read from the stresses, in the ground state's own method and magnetic order. The moduli are Hill's means for a dense polycrystal at 0 K. They say how a perfect crystal gives at first, and nothing of when it yields or breaks. Our DFT code, VASP or ABINIT gives the forces and stresses, and our own scripts fit the constants to them. Outside our DFT code they also relax the atoms, and they correct VASP's stress for its cutoff."}, "notes": ["VASP strained the relaxed crystal, in rVV10."], "structure": {"origin_choice": 2, "cell": {"a": 5.258, "c": 11.457}, "sites": [["Ca", "4a", 0, 0.25, 0.125], ["Mo", "4b", 0, 0.25, 0.625], ["O", "16f", 0.1512, 0.0055, 0.7102]], "relaxed_in": "rVV10", "starting_structure": "a measured one from the Crystallography Open Database"}, "values": {"bulk_modulus_in_GPa": 84, "shear_modulus_in_GPa": 39, "Young's_modulus_in_GPa": 102}, "notes_on_the_results": {"notes": ["Elastic constants in GPa (atoms relaxed under strains of about 1%, x along a and y in the plane of a and b): C₁₁ = 147, C₁₂ = 64.3, C₁₃ = 52.7, C₃₃ = 129, C₄₄ = 36.1, C₆₆ = 44.4, C₁₆ = −13.4.", "A polycrystal, by Hill's mean: bulk modulus 84.4 GPa, shear modulus 39.3 GPa, Young's modulus 102 GPa, Poisson's ratio 0.30."]}, "run_times": {"this_calculation": ["The learned potential PET-OMat, finite-difference Hessian to precondition DFT's relaxation, 5 runs (12 atoms): 10 to 11 s each on 4 vCPUs (AMD EPYC), summing to 53 s.", "VASP, rVV10 relaxation in a fixed cell for the elastic constants, 5 runs (12 atoms, 128 k-points): from 83 s (2 steps) to 9.0 min (4 steps) on 16 vCPUs (AMD EPYC), summing to 27 min.", "Together these used 7.2 vCPU-hours."]}}